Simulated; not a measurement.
{"formula": "Cd2Ge2As3P", "space_group": "C2", "property": "electric field gradients and quadrupole couplings", "method": {"name": "r²SCAN+rVV10", "program": "dft", "known_error": "In our tests on 74 crystals, 83 quadrupole couplings of various elements lay typically 10% from the measured ones, and within 25% four times in five, though small ones can be far off."}, "notes": ["The gradients are for atoms at rest. Vzz is the tensor's principal value of largest size. A coupling is the size of eQVzz/h, for the isotope's tabulated quadrupole moment Q (Stone, IAEA, INDC(NDS)-0833, 2021). A site's number counts its element's sites in the structure's order."], "caution": "Some of these results are doubtful; see the notes after them.", "values": {"sites": {"Cd": {"Vzz_1e21_V_per_m2": 5.13, "asymmetry": 0.45}, "Ge": {"Vzz_1e21_V_per_m2": 0.52, "asymmetry": 0.24, "isotope": "73Ge", "quadrupole_coupling_size_MHz": 2.49, "highest_NQR_line_MHz": 0.412}, "As1": {"Vzz_1e21_V_per_m2": -17.8, "asymmetry": 0.71, "Vzz_axis": "at 87° to its shortest bond (to Ge)", "isotope": "75As", "quadrupole_coupling_size_MHz": 134, "highest_NQR_line_MHz": 72.1}, "As2": {"Vzz_1e21_V_per_m2": -17.0, "asymmetry": 0.76, "Vzz_axis": "at 86° to its shortest bond (to Ge)", "isotope": "75As", "quadrupole_coupling_size_MHz": 128, "highest_NQR_line_MHz": 69.8}, "P": {"Vzz_1e21_V_per_m2": -6.74, "asymmetry": 0.81}}}, "structure": {"cell": {"a": 12.543, "b": 5.92, "c": 5.877, "beta": 117.45}, "sites": [["Cd", "4c", 0.1205, 0, 0.8615], ["Ge", "4c", 0.1236, 0.5127, 0.3783], ["As", "2a", 0, 0.2883, 0], ["As", "4c", 0.2503, 0.2605, 0.7241], ["P", "2b", 0, 0.7231, 0.5]], "relaxed_in": "r²SCAN+rVV10", "starting_structure": "a calculated one from the Open Quantum Materials Database"}, "ground_state": {"method": "r²SCAN+rVV10", "program": "dft", "energy_above_hull_meV_per_atom": 2, "magnetic_order": "none"}, "notes_on_the_results": {"notes": ["By Löwdin's projections, As1's p orbital along the axis of Vzz holds 1.59 electrons, and the two across it 1.18 each on average; As2's p orbital along the axis of Vzz holds 1.59 electrons, and the two across it 1.18 each on average. These counts move charge from anions to cations, so they compare only between sites with like neighbours, and to about 0.03 electron. They can explain a change of tens of percent in a gradient, but no smaller one.", "Where the asymmetry is near 1, Vzz's sign and axis say little.", "The remaining notes are on the crystal's structure and ground state.", "In r²SCAN+rVV10, a gap as narrow as this crystal's is often half the real one, or less."]}, "run_times": {"this_property": ["r²SCAN+rVV10 single point with electric field gradients (8 atoms, 200 k-points): 36 s on 4 vCPUs (Intel Xeon).", "r²SCAN+rVV10 single point (8 atoms, 200 k-points): 24 s on 4 vCPUs (AMD EPYC).", "Together these used 4.0 vCPU-minutes."]}}